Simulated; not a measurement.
{"series": "Permittivity and gap: anatase TiO₂ with 1 Sn for Ti in 8 formula units, as a (hkl) film at 0% biaxial strain", "what_changes": "the film's plane", "about": "These values are gathered from the members' own records, and the series may have further members that aren't given here. A pair of members is compared in the methods that have both. The methods disagree on it if two put it in opposite orders, each by more than any stated margin, and it's otherwise too close to tell if one is within that margin. Signs are counted likewise. A percentage is null where the mean size is within the margin. Agreement between methods doesn't show that they're right.", "quantities": [{"quantity": "1000 over the static permittivity normal to the film", "methods_and_checks": ["DFT in VASP at 0 K, in small ordered cells, from structures that the learned potential PET-MAD proposed. Each functional has its own relaxations. A ferroelectric cell's permittivity is that of one frozen domain. So a dopant or strain that makes it more polar can lower it here, and yet raise it at room temperature, by bringing the Curie point nearer. No such permittivity has a check against measurements. Of the checks against measurements that bear on such cells, r²SCAN+rVV10 passed 1 and missed 4, as the members' records say. It missed the check of changes with doping and alloying. A doped cell is one arrangement in one shape of cell, either of which can decide the sign of a change."], "members": [{"member": "(001)", "r²SCAN+rVV10": 42.1, "PBEsol": 40.2, "LDA": 43.4}, {"member": "(101)", "r²SCAN+rVV10": 19.6, "PBEsol": 17.6, "LDA": 21.8}], "agreement": {"margin": 0.5, "all methods": {"on_each_member's_sign": {"agree": 2, "disagree": 0}, "on_each_pair's_order": {"agree": 1, "disagree": 0}}, "PBEsol against r²SCAN+rVV10": {"on_each_member's_sign": {"agree": 2, "disagree": 0}, "on_each_pair's_order": {"agree": 1, "disagree": 0}, "mean_difference": -1.95, "mean_absolute_difference_as_percent_of_the_mean_size": 6.3, "mean_absolute_difference_in_changes_between_members_as_percent_of_their_mean_size": 0.4}, "LDA against r²SCAN+rVV10": {"on_each_member's_sign": {"agree": 2, "disagree": 0}, "on_each_pair's_order": {"agree": 1, "disagree": 0}, "mean_difference": 1.75, "mean_absolute_difference_as_percent_of_the_mean_size": 5.7, "mean_absolute_difference_in_changes_between_members_as_percent_of_their_mean_size": 4.0}}}, {"quantity": "1000 over the mean static permittivity", "methods_and_checks": ["DFT in VASP at 0 K, in small ordered cells, from structures that the learned potential PET-MAD proposed. Each functional has its own relaxations. A ferroelectric cell's permittivity is that of one frozen domain. So a dopant or strain that makes it more polar can lower it here, and yet raise it at room temperature, by bringing the Curie point nearer. No such permittivity has a check against measurements. Of the checks against measurements that bear on such cells, r²SCAN+rVV10 passed 1 and missed 4, as the members' records say. It missed the check of changes with doping and alloying. A doped cell is one arrangement in one shape of cell, either of which can decide the sign of a change."], "members": [{"member": "(001)", "r²SCAN+rVV10": 22.4, "PBEsol": 20.3, "LDA": 24.6}, {"member": "(101)", "r²SCAN+rVV10": 22.4, "PBEsol": 20.3, "LDA": 24.6}], "agreement": {"margin": 0.4, "all methods": {"on_each_member's_sign": {"agree": 2, "disagree": 0}, "on_each_pair's_order": {"agree": 0, "disagree": 0, "too_close_to_tell": 1}}, "PBEsol against r²SCAN+rVV10": {"on_each_member's_sign": {"agree": 2, "disagree": 0}, "on_each_pair's_order": {"agree": 0, "disagree": 0, "too_close_to_tell": 1}, "mean_difference": -2.1, "mean_absolute_difference_as_percent_of_the_mean_size": 9.4, "mean_absolute_difference_in_changes_between_members_as_percent_of_their_mean_size": null}, "LDA against r²SCAN+rVV10": {"on_each_member's_sign": {"agree": 2, "disagree": 0}, "on_each_pair's_order": {"agree": 0, "disagree": 0, "too_close_to_tell": 1}, "mean_difference": 2.2, "mean_absolute_difference_as_percent_of_the_mean_size": 9.8, "mean_absolute_difference_in_changes_between_members_as_percent_of_their_mean_size": null}}}, {"quantity": "the permittivity between fields of ±1 MV/cm normal to the film", "methods_and_checks": ["DFT in VASP at 0 K, in small ordered cells, from structures that the learned potential PET-MAD proposed. Each functional has its own relaxations. Of the checks against measurements that bear on such cells, r²SCAN+rVV10 passed none and missed 1, as the members' records say. A doped cell is one arrangement in one shape of cell, either of which can decide the sign of a change."], "members": [{"member": "(001)", "r²SCAN+rVV10": 23.8, "PBEsol": 24.8, "LDA": 22.9}, {"member": "(101)", "r²SCAN+rVV10": 50.6, "PBEsol": 55.8, "LDA": 45.5}], "agreement": {"margin": 1.4, "all methods": {"on_each_member's_sign": {"agree": 2, "disagree": 0}, "on_each_pair's_order": {"agree": 1, "disagree": 0}}, "PBEsol against r²SCAN+rVV10": {"on_each_member's_sign": {"agree": 2, "disagree": 0}, "on_each_pair's_order": {"agree": 1, "disagree": 0}, "mean_difference": 3.1, "mean_absolute_difference_as_percent_of_the_mean_size": 8.3, "mean_absolute_difference_in_changes_between_members_as_percent_of_their_mean_size": 15.7}, "LDA against r²SCAN+rVV10": {"on_each_member's_sign": {"agree": 2, "disagree": 0}, "on_each_pair's_order": {"agree": 1, "disagree": 0}, "mean_difference": -3.0, "mean_absolute_difference_as_percent_of_the_mean_size": 8.1, "mean_absolute_difference_in_changes_between_members_as_percent_of_their_mean_size": 15.7}}}, {"quantity": "the gap, in eV", "methods_and_checks": ["DFT in VASP at 0 K, in small ordered cells, from structures that the learned potential PET-MAD proposed. Each functional has its own relaxations, but for the hybrids and any G₀W₀, which are on the r²SCAN+rVV10 structures. Of the checks against measurements that bear on such cells, HSE06 passed 1 and missed none, as the members' records say. A doped cell is one arrangement in one shape of cell, either of which can decide the sign of a change."], "members": [{"member": "(001)", "r²SCAN+rVV10": 2.58, "PBEsol": 2.18, "LDA": 2.16, "HSE06": 3.74, "dielectric-dependent hybrid": 3.64}, {"member": "(101)", "r²SCAN+rVV10": 2.58, "PBEsol": 2.18, "LDA": 2.16, "HSE06": 3.74, "dielectric-dependent hybrid": 3.64}], "agreement": {"margin": 0.02, "all methods": {"on_each_member's_sign": {"agree": 2, "disagree": 0}, "on_each_pair's_order": {"agree": 0, "disagree": 0, "too_close_to_tell": 1}}, "PBEsol against r²SCAN+rVV10": {"on_each_member's_sign": {"agree": 2, "disagree": 0}, "on_each_pair's_order": {"agree": 0, "disagree": 0, "too_close_to_tell": 1}, "mean_difference": -0.4, "mean_absolute_difference_as_percent_of_the_mean_size": 15.5, "mean_absolute_difference_in_changes_between_members_as_percent_of_their_mean_size": null}, "LDA against r²SCAN+rVV10": {"on_each_member's_sign": {"agree": 2, "disagree": 0}, "on_each_pair's_order": {"agree": 0, "disagree": 0, "too_close_to_tell": 1}, "mean_difference": -0.42, "mean_absolute_difference_as_percent_of_the_mean_size": 16.3, "mean_absolute_difference_in_changes_between_members_as_percent_of_their_mean_size": null}, "HSE06 against r²SCAN+rVV10": {"on_each_member's_sign": {"agree": 2, "disagree": 0}, "on_each_pair's_order": {"agree": 0, "disagree": 0, "too_close_to_tell": 1}, "mean_difference": 1.16, "mean_absolute_difference_as_percent_of_the_mean_size": 45.0, "mean_absolute_difference_in_changes_between_members_as_percent_of_their_mean_size": null}, "dielectric-dependent hybrid against r²SCAN+rVV10": {"on_each_member's_sign": {"agree": 2, "disagree": 0}, "on_each_pair's_order": {"agree": 0, "disagree": 0, "too_close_to_tell": 1}, "mean_difference": 1.06, "mean_absolute_difference_as_percent_of_the_mean_size": 41.1, "mean_absolute_difference_in_changes_between_members_as_percent_of_their_mean_size": null}}}]}